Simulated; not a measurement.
{"formula": "K4Ge(P2S6)2", "space_group": "C2/c", "property": "relaxed structure and formation energy", "method": {"name": "r²SCAN+rVV10", "program": "dft", "known_error": "On compounds with a large volume per atom in our tests, it missed measured formation enthalpies by 0.06 eV per atom and volumes by 1.7% on average. Its competing phases and elements may have used any of our builds. Put on one zero, their energies agreed within 0.13 meV per atom in nine of ten, but about one magnetic run in fifty ended in another state."}, "notes": ["A learned potential took the relaxation's first steps, and DFT finished it. No distortion of lower symmetry was looked for, except any that an order of spins or orbitals brings, so the crystal may be unstable against one.", "The hull is built from a list of measured and predicted phases of these elements, in the same method. Most of those were relaxed by a learned potential and then loosely by DFT, which in a few left the potential's cell as it was.", "A label such as K1 counts that element's sites, in the structure's order.", "Our list of phases has no other structure of this formula, so none was compared.", "The gap in r²SCAN+rVV10 is typically 20 to 30% too narrow, by our tests."], "values": {"formation_energy_eV_per_atom": -0.794, "energy_above_hull_meV_per_atom": 0, "cohesive_energy_eV_per_atom": 3.6, "band_gap_eV": 2.44, "gap_is_direct": false, "least_direct_gap_eV": 2.49, "density_g_per_cm3": 2.3, "volume_Å3_per_atom": 25.31, "magnetic_order": "none", "dimensions_of_bonding": 3, "is_polar": false, "nearest_neighbours_Å": {"P–S": 1.96, "Ge–S": 2.22, "K–S": 3.15}, "neighbours": {"K1": "9 S at 3.15 to 3.88 Å [1 more S at 4.21 Å]", "K2": "10 S at 3.26 to 3.90 Å [1 more S at 4.66 Å]", "Ge": "4 S (2 at 2.22 and 2 at 2.24 Å) [GeS₄ tetrahedron, angles 104 to 123°]", "P1 and P2": "3 S at 1.96 to 2.18 Å and 1 P at 2.25 Å", "S1": "1 P at 1.97 Å and 4 K (3 at 3.17 to 3.42 and 1 at 3.90 Å)", "S2": "1 P at 2.16 Å, 1 Ge at 2.22 Å (P–S–Ge 95°) and 2 K at 3.21 and 3.81 Å", "S3": "1 P at 1.96 Å and 3 K (1 at 3.35, 1 at 3.36 and 1 at 3.80 Å)", "S4": "1 P at 2.18 Å, 1 Ge at 2.24 Å (P–S–Ge 101°) and 3 K (1 at 3.29, 1 at 3.47 and 1 at 3.76 Å)", "S5": "1 P at 1.99 Å and 4 K (2 at 3.32, 1 at 3.79 and 1 at 3.88 Å)", "S6": "1 P at 1.97 Å and 3 K (1 at 3.15, 1 at 3.26 and 1 at 3.45 Å)"}, "shortest_distances_of_other_pairs_Å": {"K–P": 3.7}, "lowest_mixture_of_other_formulas": [{"formula": "K2P2S6", "space_group": "Immm", "share_of_atoms": 0.635, "formation_energy_eV_per_atom": -0.796, "structure_is_from": "the Materials Project"}, {"formula": "K4P2S6", "space_group": "P2_1/c", "share_of_atoms": 0.191, "formation_energy_eV_per_atom": -1.123, "structure_is_from": "the Materials Project"}, {"formula": "GeS2", "space_group": "I-42d", "share_of_atoms": 0.143, "formation_energy_eV_per_atom": -0.399, "structure_is_from": "the Materials Project"}, {"formula": "P", "share_of_atoms": 0.032}], "energy_above_that_mixture_meV_per_atom": -17}, "measured": ["Measured at an unlisted temperature: a = 12.169 Å, b = 7.838 Å, c = 23.185 Å and β = 100.19° (Morris et al., Journal of the American Chemical Society, 2012; COD 4119038). The relaxed volume is 2.3% smaller. In the measured cell, the relaxed fractional coordinates put every atom within 0.09 Å of its measured place.", "Measured on K4GeP4S12 (monoclinic): band gap 3.0 eV (single crystal).", "Measured on K4GeP4S12 (monoclinic): density 2.251 g/cm³ (single crystal, calculated from X-ray cell).", "Measured: volume 25.91 Å³/atom (293 K, diffraction)."], "structure": {"cell": {"a": 11.992, "b": 7.764, "c": 23.176, "beta": 99.81}, "sites": [["K", "8f", 0.0972, 0.0883, 0.1857], ["K", "8f", 0.1845, 0.4766, 0.545], ["Ge", "4e", 0, 0.541, 0.25], ["P", "8f", 0.0963, 0.2844, 0.8748], ["P", "8f", 0.1494, 0.437, 0.3839], ["S", "8f", 0.0409, 0.2999, 0.4199], ["S", "8f", 0.0678, 0.323, 0.6789], ["S", "8f", 0.0789, 0.2067, 0.9532], ["S", "8f", 0.1444, 0.3748, 0.2918], ["S", "8f", 0.1915, 0.1484, 0.8289], ["S", "8f", 0.1906, 0.0686, 0.5777]], "relaxed_in": "r²SCAN+rVV10", "before_relaxation": {"source": "a measured one from the Crystallography Open Database", "space_group": "C2/c", "cell": {"a": 12.169, "b": 7.838, "c": 23.185, "beta": 100.19}, "sites": [["K", "8f", 0.0974, 0.0821, 0.1841], ["K", "8f", 0.1862, 0.4786, 0.5458], ["Ge", "4e", 0, 0.5367, 0.25], ["P", "8f", 0.0955, 0.2906, 0.874], ["P", "8f", 0.1473, 0.4357, 0.3834], ["S", "8f", 0.0406, 0.3019, 0.4192], ["S", "8f", 0.0655, 0.3275, 0.6797], ["S", "8f", 0.0764, 0.2097, 0.9511], ["S", "8f", 0.1413, 0.3722, 0.2922], ["S", "8f", 0.1899, 0.159, 0.8285], ["S", "8f", 0.1951, 0.0711, 0.5783]]}}, "notes_on_the_results": {"notes": ["Through its 4 S, Ge shares corners with 4 P. Through its 3 S, each P shares a corner with 1 Ge. That count leaves out K.", "The formation energy is relative to bcc K, diamond Ge, black P (measured enthalpies usually start from red P or else from white P, which lies higher) and orthorhombic S₈.", "The relaxed crystal is itself among the listed phases, one from the Materials Project, and the Materials Project or the COD lists a sample in its space group.", "No moments survive from a start with parallel spins.", "The band gap is indirect, from a point near k = (0.38, 0, −0.61) to a point near k = (0, 0.18, 0). At their nearest, the two edges' k-points lie 0.28 Å⁻¹ apart. The least direct gap lies at Γ. Here k is in the reciprocal axes of the conventional cell."]}, "run_times": {"relaxation_and_ground_state": ["The learned potential PET-MAD, first guess at the structure, which DFT may not use (42 atoms): 14 s on 4 vCPUs (AMD EPYC).", "r²SCAN+rVV10 single point, 2 runs (42 atoms): 14 s (48 k-points) and 65 s (12 k-points, spin-polarised) on 16 vCPUs.", "r²SCAN+rVV10 relaxation (42 atoms, 12 k-points, 8 steps): 20 s on 16 vCPUs (AMD EPYC).", "r²SCAN+rVV10 single point with band energies, 3 runs (42 atoms, 12 k-points): from 24 s (bands at 25 k-points) to 39 s (bands at 15 k-points) on 16 vCPUs (Intel Xeon), summing to 1.7 min.", "Together these used 55 vCPU-minutes."]}}